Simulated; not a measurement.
{"formula": "La2IrAgZn", "space_group": "P2_1/m", "property": "electric field gradients and quadrupole couplings", "method": {"name": "r²SCAN", "program": "dft", "known_error": "These runs use's own PAW data, which differ from the ground state's."}, "notes": ["The gradients are for atoms at rest. Vzz is the tensor's principal value of largest size. A coupling is the size of eQVzz/h, for the isotope's tabulated quadrupole moment Q (Stone, IAEA, INDC(NDS)-0833, 2021). A site's number counts its element's sites in the structure's order.", "Spin–orbit coupling is left out, which can move the gradients at and beside Ir. In our tests it moved some heavy elements' by next to nothing, and Bi's in Bi₂Se₃ by over half."], "caution": "Some of these results are doubtful; see the notes after them.", "structure": {"cell": {"a": 7.728, "b": 4.34, "c": 7.829, "beta": 109.48}, "sites": [["La", "2e", 0.1309, 0.25, 0.3507], ["La", "2e", 0.2767, 0.25, 0.9573], ["Ir", "2e", 0.8697, 0.25, 0.8926], ["Ag", "2e", 0.6592, 0.25, 0.3405], ["Zn", "2e", 0.5487, 0.25, 0.661]], "relaxed_in": "r²SCAN", "starting_structure": "a calculated one from the Alexandria database"}, "values": {"sites": {"La1": {"Vzz_1e21_V_per_m2": 4.7, "asymmetry": 0.29, "isotope": "139La", "quadrupole_coupling_size_MHz": 23.4, "highest_NQR_line_MHz": 4.97}, "La2": {"Vzz_1e21_V_per_m2": 7.24, "asymmetry": 0.76, "isotope": "139La", "quadrupole_coupling_size_MHz": 36.1, "highest_NQR_line_MHz": 7.26}, "Ir": {"Vzz_1e21_V_per_m2": -34.4, "asymmetry": 0.55, "Vzz_axis": "towards a neighbouring Zn", "isotope": "191Ir", "quadrupole_coupling_size_MHz": 678, "highest_NQR_line_MHz": 356}, "Ag": {"Vzz_1e21_V_per_m2": 7.57, "asymmetry": 0.45}, "Zn": {"Vzz_1e21_V_per_m2": -6.3, "asymmetry": 0.13, "isotope": "67Zn", "quadrupole_coupling_size_MHz": 18.6, "highest_NQR_line_MHz": 5.55}}}, "ground_state": {"method": "r²SCAN", "program": "dft", "energy_above_hull_meV_per_atom": 35, "magnetic_order": "none"}, "notes_on_the_results": {"notes": ["By Löwdin's projections in the DFT code, Ir's d orbitals hold 8.12 electrons, and dxy + dx²−y² − (dxz + dyz)/2 − dz² is −0.03, with z along the axis of Vzz. These counts move charge from anions to cations, so they compare only between sites with like neighbours, and to about 0.03 electron. A positive imbalance makes Vzz more positive, but uneven p orbitals, which aren't counted, often outweigh it.", "The gradient at Ir is less sure than the known error says.", "At La1, La2, Ag and Zn, a coarser mesh of k-points may change the gradient by up to a quarter, or by 0.04 × 10²¹ V/m² where it is small."]}, "run_times": {"this_property": ["r²SCAN single point with electric field gradients (10 atoms, 1,620 k-points): 46 s on 16 vCPUs (Intel Xeon).", "r²SCAN single point with electric field gradients on a coarser k-mesh as a check (10 atoms, 784 k-points): 2.8 min on 4 vCPUs (Intel Xeon).", "r²SCAN single point (10 atoms, 384 k-points): 24 s on 16 vCPUs (AMD EPYC).", "Together these used 30 vCPU-minutes."]}}